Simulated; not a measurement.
{"formula": "CeNiGe", "space_group": "P6_3/mmc", "property": "Bader charges", "method": {"name": "r²SCAN, with Bader's analysis of the density", "program": "our DFT code", "known_error": "In our tests on over 100 crystals, our DFT code's and VASP's mean charges of an element differed by 0.01 e in the median, and by about 0.3 e at most, in perchlorates, where our DFT code's match a calculation with all the electrons."}, "notes": ["A Bader charge is not an oxidation state: in a salt it's usually smaller, and in an alloy it also counts how the atoms share the space.", "Our own script averages the atoms' charges, and gives any maximum of the density on a bond between two like atoms of a non-metal or metalloid to those atoms.", "The remaining notes are on the crystal's structure and ground state.", "r²SCAN leaves the 4f electron of trivalent Ce at the Fermi level, which can make an insulator a metal. A partly filled 4f shell has several states in r²SCAN, and a calculation can end in one that is up to 0.1 eV per atom above the lowest.", "In our tests on intermetallic compounds and pnictides of trivalent Ce, HSE06 closed so narrow a gap in about half, and widened it in most others. So the gap in r²SCAN can be too wide as well as too narrow, and the crystal may be a metal.", "r²SCAN can choose the wrong magnetic order, or give one to a crystal that really has none."], "values": {"mean_charges_e": {"Ce": 1.5, "Ni": -0.56, "Ge": -0.94}, "mean_basin_volumes_Å3": {"Ce": 20.0, "Ni": 16.4, "Ge": 21.4}}, "structure": {"cell": {"a": 4.17, "c": 7.67}, "sites": [["Ce", "2a", 0, 0, 0], ["Ni", "2c", "1/3", "2/3", 0.25], ["Ge", "2d", "1/3", "2/3", 0.75]], "relaxed_in": "r²SCAN", "starting_structure": "a measured one from the Crystallography Open Database"}, "ground_state": {"method": "r²SCAN", "program": "our DFT code", "energy_above_hull_meV_per_atom": 0, "magnetic_order": "antiferromagnetic"}, "notes_on_the_results": {"notes": ["The remaining notes are on the crystal's structure and ground state.", "The crystal's relaxation began in space group Pnma with 12 atoms in the primitive cell, and ended within 0.03 Å of the higher symmetry of space group P6_3/mmc."]}, "run_times": {"this_property": ["Our DFT code, r²SCAN single point with Bader charges (12 atoms, 168 k-points, spin-polarised): 16 min on 4 vCPUs (Intel Xeon)."]}}